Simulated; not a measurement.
{"formula": "Cu2ZnTeO6", "space_group": "C2/c", "property": "band gap", "method": {"name": "HSE06, without phonons or spin–orbit coupling, but for the values that name the coupling", "program": "dft", "known_error": "In our tests on nine magnetic oxides of copper, HSE06's gap was always wider than the measured one, by 1.4 eV on average."}, "notes": ["Whether the gap is direct is judged in the zone of the magnetic cell, which is twice as large as the crystal's primitive cell and folds its bands.", "Excitations within a partly filled d shell can absorb light far below this gap.", "That is with the moments along c, and is only an estimate, since a magnet's band edges may be other states in the two methods.", "The remaining notes are on the crystal's structure and ground state.", "r²SCAN can choose the wrong magnetic order, or give one to a crystal that really has none."], "caution": "The crystal's structure or ground state is in some doubt; see the notes after the results.", "structure": {"cell": {"a": 9.755, "b": 7.592, "c": 7.001, "beta": 104.87}, "sites": [["Cu", "8f", 0.1735, -0.0123, 0.068], ["Zn", "4e", 0, 0.3468, 0.25], ["Te", "4e", 0, 0.7424, 0.25], ["O", "8f", -0.0236, 0.2054, 0.0147], ["O", "8f", 0.1309, 0.4489, 0.8219], ["O", "8f", 0.1546, 0.0888, 0.8163]], "relaxed_in": "r²SCAN", "starting_structure": "a calculated one from the Alexandria database"}, "values": {"band_gap_eV": 3.16, "gap_type": "indirect", "least_direct_gap_eV": 3.2, "band_gap_with_spin_orbit_eV": 3.15, "sizes_of_the_largest_moments_within_atomic_spheres_μB": {"Cu": 0.74}}, "ground_state": {"method": "r²SCAN", "program": "dft", "energy_above_hull_meV_per_atom": 42, "band_gap_eV": 1.46, "band_gap_with_spin_orbit_eV": 1.45, "magnetic_order": "antiferromagnetic"}, "notes_on_the_results": {"notes": ["The gap with spin–orbit coupling is HSE06's, less the 0.01 eV that the coupling takes from the gap in r²SCAN on this structure.", "The remaining notes are on the crystal's structure and ground state.", "The crystal's relaxation moved far from the starting structure."]}, "run_times": {"this_property": ["HSE06 single point with band energies (40 atoms, 18 k-points, bands at 10 k-points, spin-polarised): 2.0 min on 32 vCPUs (AMD EPYC)."]}}